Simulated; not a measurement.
{"formula": "Ca3Si2O7", "space_group": "Ima2", "property": "vacancy", "of": {"defect": "Ca vacancy", "site": ["Ca", "8c", 0.1682, 0.5032, 0.5231], "charge": 0}, "method": {"name": "r²SCAN supercell, relaxed in a fixed cell", "program": "dft", "known_error": "In 25 pure metals the vacancy's energy was 0.3 eV from the measured one on average and up to 1.1 eV off, and five vacancies other than O's in compounds with a gap were 0.2 to 1.1 eV too low; no alloy or metallic compound was checked, and of magnetic compounds only two oxides, whose O vacancies were 0.3 and 0.9 eV too high."}, "notes": ["Those differ slightly, which adds to the error of any difference between the runs, and can by itself fail a check.", "It is in a supercell of 96 atoms that repeats every 10.2 Å.", "In the compound the chemical potential of Ca is at most its element's, and wherever it is lower, the vacancy costs less by as much.", "Only the neutral defect was calculated, though in a crystal with a gap a charged one may cost less.", "An element's sites are numbered in the order in which the structure lists them.", "The remaining notes are on the crystal's structure and ground state.", "The gap in r²SCAN is typically 20 to 30% too narrow, by our tests."], "caution": "Some of these results are doubtful; see the notes after them.", "values": {"formation_energy_with_its_atom_put_in_its_element_eV": 10.52, "the_same_with_no_atom_moved_eV": 11.12, "element_as": "fcc Ca (space group Fm-3m)", "change_of_net_moment_muB": 2.0}, "structure": {"cell": {"a": 21.97, "b": 5.084, "c": 11.436}, "sites": [["Ca", "4a", 0, 0, 0], ["Ca", "4b", 0.25, 0.0011, 0.2984], ["Ca", "8c", 0.1043, 0.5031, 0.23], ["Ca", "8c", 0.1682, 0.5032, 0.5231], ["Si", "4a", 0, 0, 0.2527], ["Si", "4b", 0.25, 0.5728, 0.1092], ["Si", "8c", 0.1004, 0.0588, 0.4204], ["O", "4b", 0.25, 0.2473, 0.6095], ["O", "4b", 0.25, 0.7078, 0.9779], ["O", "8c", 0.041, 0.1878, 0.3429], ["O", "8c", 0.0419, 0.6788, 0.6716], ["O", "8c", 0.0917, 0.1931, 0.5476], ["O", "8c", 0.0962, 0.7426, 0.4156], ["O", "8c", 0.1589, 0.1983, 0.3584], ["O", "8c", 0.1912, 0.7032, 0.176]], "relaxed_in": "r²SCAN", "starting_structure": "a measured one from the Crystallography Open Database"}, "ground_state": {"method": "r²SCAN", "program": "dft", "energy_above_hull_meV_per_atom": 1, "magnetic_order": "none"}, "notes_on_the_results": {"notes": ["Of the sites that DFT relaxed, the cheapest is Ca4.", "Relaxing moves the nearest atoms: 6 O by 0.03 to 0.31 Å outwards.", "The crystal's gap in r²SCAN is 5.36 eV, and the vacancy leaves 2.0 empty states in it, about 0.3 eV above the valence band.", "Many real oxides, nitrides and halides trap a hole on one or two anions beside a cation's vacancy, and a functional without exact exchange tends to spread it. So such a vacancy's empty levels may lie much deeper in the gap, and nothing here shows that it is a shallow acceptor.", "A learned potential (PET-OMat) gave DFT its first guesses, and found no other low minimum by pushing the atoms around this vacancy. From the undistorted crystal, DFT reached the same energy. 12 further starting structures for DFT, on three of the sites, had a new bond between two of the vacancy's anions. Those gave no clearly lower form. Also relaxed: Ca1 from its first guess, 0.60 eV higher (its largest move is O's 0.34 Å); Ca3 from a starting structure with bonded anions, 0.81 eV higher (its largest move is O's 1.20 Å, its shortest new contact is O–O at 1.51 Å and its highest filled level lies about 0.4 eV above the valence band); Ca3 from its first guess, 0.88 eV higher (its largest move is O's 0.23 Å); Ca2, 1.04 eV higher; Ca4 from a starting structure with bonded anions, 1.32 eV higher; Ca1 from a starting structure with bonded anions, 1.46 eV higher; Ca4 from a starting structure with bonded anions, 1.49 eV higher; Ca1 from a starting structure with bonded anions, 1.65 eV higher; Ca4 from a starting structure with bonded anions, 1.78 eV higher; Ca3 from a starting structure with bonded anions, 2.68 eV higher."]}, "run_times": {"this_property": ["The learned potential PET-OMat, relaxations of a supercell with a vacancy (95 atoms, 4 defect positions): 3.0 min on 16 vCPUs (Intel Xeon).", "r²SCAN relaxation in a fixed cell, 32 runs (6 k-points): from 39 s (95 atoms, 5 steps) to 3.6 min (95 atoms, spin-polarised, 16 steps) on 16 vCPUs (AMD EPYC), summing to 49 min.", "r²SCAN single point, 54 runs: from 22 s (48 atoms, 30 k-points) to 2.1 min (95 atoms, 15 k-points, spin-polarised) on 16 vCPUs (AMD EPYC), summing to 57 min.", "r²SCAN single point (48 atoms, 12 k-points): 76 s on 4 vCPUs (AMD EPYC).", "r²SCAN single point, 16 runs (95 atoms, 6 k-points, spin-polarised): 2.2 to 23 min each on 16 vCPUs (AMD EPYC), summing to 92 min.", "Together these used 54 vCPU-hours.", "Its runs, timed or not, include those on the perfect crystal, but not any shared ones behind its element's energy."]}}